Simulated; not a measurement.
{"formula": "EuTl2Sn", "space_group": "Cmcm", "property": "magnetic ground state among collinear orders", "method": {"name": "r²SCAN", "program": "dft", "known_error": "On compounds whose moments are Eu's in our tests, it told rightly whether a magnet has a net moment or is an antiferromagnet in 40 of 65, gave a net moment to 25 of the 51 antiferromagnets, and gave moments to all 6 that have no magnetic order. Its competing phases and elements may have used any of our builds. Put on one zero, their energies agreed within 0.13 meV per atom in nine of ten, but about one magnetic run in fifty ended in another state."}, "notes": ["The moments are spins alone, and a site's is that within a sphere whose radius is about 0.4 of its atom's shortest bond.", "The values with spin–orbit coupling rest on a further run, with no atom moved and the spins started along c. All the others leave it out.", "r²SCAN puts Eu's filled 4f levels too high, which narrows the gap of a compound of divalent Eu or closes it, and its volume can be 5% too small.", "r²SCAN can choose the wrong magnetic order in a metal."], "caution": "Some of these results are doubtful; see the notes after them.", "structure": {"cell": {"a": 7.055, "b": 12.265, "c": 5.26}, "sites": [["Eu", "4c", 0, 0.1693, 0.25], ["Tl", "8g", 0.2409, 0.4187, 0.25], ["Sn", "4c", 0, 0.6532, 0.25]], "relaxed_in": "r²SCAN", "starting_structure": "a calculated one from the Open Quantum Materials Database"}, "values": {"magnetic_order": "antiferromagnetic", "kind_of_order_is_decided_in_this_method": true, "net_moment_μB_per_formula_unit": 0.0, "site_moments_μB": {"Eu": [6.9, -6.9]}, "with_spin_orbit": {"sizes_of_spin_moments_μB": {"Eu": 6.86}}, "without_it_on_the_same_k_points": {"sizes_of_spin_moments_μB": {"Eu": 6.9}}, "list_of_orders": [{"order": "the ground state's order (spins opposed in half of the Eu–Eu pairs at 4.84 Å, all at 4.89 Å, half at 7.06 Å and all at 7.08 Å)", "energy_meV_per_magnetic_atom": -11.2}, {"order": "spins opposed in half of the Eu–Eu pairs at 4.84 Å, none at 4.89 Å, half at 7.06 Å and all at 7.08 Å", "energy_meV_per_magnetic_atom": -10.4}, {"order": "spins opposed in half of the Eu–Eu pairs at 4.84 Å, half at 4.89 Å, half at 7.06 Å and all at 7.08 Å", "energy_meV_per_magnetic_atom": -9.5}, {"order": "spins opposed in half of the Eu–Eu pairs at 4.84 Å, half at 4.89 Å, none at 7.06 Å and none at 7.08 Å", "energy_meV_per_magnetic_atom": -5.8}, {"order": "spins opposed in all of the Eu–Eu pairs at 4.84 Å, none at 4.89 Å, all at 7.06 Å and none at 7.08 Å", "energy_meV_per_magnetic_atom": -5.0}, {"order": "parallel spins", "energy_meV_per_magnetic_atom": 0}]}, "ground_state": {"method": "r²SCAN", "program": "dft", "energy_above_hull_meV_per_atom": 16}, "notes_on_the_results": {"notes": ["By their coarse meshes of k-points, the list's energies can be several meV off.", "Spins are opposed in half of the Eu–Eu pairs at 4.83 Å and in all at 4.91 Å. The spins form (110) layers 2.1 to 4.0 Å apart, two up and two down.", "This is the lowest state found from nine collinear starts. The list's distances and energies, per Eu, are from rougher runs with fewer k-points, on the structure relaxed from parallel spins. With the two compared states relaxed and with the full k-points, this state lies 11.3 meV per Eu below parallel spins. The list leaves out further states, from −3.9 up.", "Spin–orbit coupling takes the ground state's density of states at the Fermi level from 0.39 to 0.56 per eV per atom. So large a change may come from a sharp peak, and is then unreliable."]}}